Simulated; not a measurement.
{"material": "amorphous Si₄O₅N₂", "defect": "interstitial H", "method": "These results are calculated by density functional theory, in the hybrid HSE06 unless a key names another functional. The film is modelled by 6 periodic cells, with no surface, which were chosen from 32 for a low energy, a wide gap and few dangling bonds. First learned NEP potentials quenched them from the melt at about 4 K/ps and a chosen density, with springs against gas molecules, and the learned PET-MAD-S 1.6 annealed those. r²SCAN then aged each by keeping whichever of over 100 local disturbances lowered it, and r²SCAN+rVV10 relaxed it to zero stress. Plain r²SCAN then relaxed its atoms once more. Each site is a random hollow of a cell. The film only relaxes about the defect, and isn't melted or annealed with it, so an impurity that was there during growth may be bonded otherwise. The search can move the defect by a bond or more, and to another place at each charge. Our plane-wave PAW DFT code relaxed each charge at fixed volume and spin, first in r²SCAN (500 eV) from distorted starts and from the neighbouring charges' structures, and then in HSE06 (450 eV) from the best of those, at the k-point (¼, ¼, ¼), with Γ too for the band edges. Spin–orbit coupling and zero-point motion are left out. Charged cells have Kumagai and Oba's correction, and vertical levels that of Gake et al., both in our own code, with the film's dielectric constants from perturbation theory in r²SCAN, at Γ in one to three of its cells.", "known_error": "In our tests, mostly on vacancies, H and main-group guests in oxides and nitrides, a site's thermodynamic level in HSE06 moved by 0.05 eV in VASP at the same structures (root mean square), by 0.2 in a cell four times as large, and by 0.2 with 60% more starts, which moved a mean of six sites by 0.1. Most hardly moved, and a few by 1 eV or more. Those starts moved HSE06's vertical levels by 0.4 eV, and formation energies in both HSE06 and r²SCAN by 0.2, apart from two sites in Si₃N₄. Where we compared them, HSE06's gaps of such cells lay from about 1.5 eV under measured ones (SiO₂ and AlN) to about 1 over (Nb₂O₅), so whether a level near an edge is in a real film's gap isn't settled.", "check_against_measurements": "We found no measured level of an identified defect in an amorphous nitride. In HSE06, eleven vertical levels in amorphous oxides were 0.9 eV from measured absorption, photoemission and detrapping energies (root mean square), which misses our bar of 0.6, though an absorption also has the attraction that these leave out. The error in a change was 1.2 eV, against 2.1 for predicting none. HSE06's thermodynamic levels in two silicate glasses failed against redox potentials in melts: under 80% of pairs were in order, and changes were worse than predicting none. A melt compensates each charge and these cells don't, and the errors follow the defect's charge, by about 1 eV for each unit.", "warnings": ["Some of these results are doubtful; see the notes after them."], "definitions": "A level is the Fermi level at which two relaxed charges are equal in energy, whatever barrier lies between them. A vertical level keeps the atoms of its first charge, and has no attraction between electron and hole. Each method's edges are its own highest filled and lowest empty levels of the same cell with nothing added. They can be tail states, and they and the film's own traps can lie on the miscoordinated atoms that a fast quench leaves. U is the level at which a charge gains an electron less that at which it loses one. It is given only at sites where every carrier is on or beside the defect, so its mean needn't be the difference of the mean levels. A carrier counts as spread if under about half of it lies in a sphere of 15 atoms' volume. So small a cell can't hold a shallow, hydrogen-like state. A state with no unpaired electron is spin-restricted. Each method has its own state of each charge, which is the lowest that it found, except that one with a spread carrier has to be 0.7 eV lower to count, and one with a carrier trapped elsewhere 0.5 eV. Charges that weren't tried can be lower, as the film itself can trap further carriers. A bond is any contact within 0.45 Å of the covalent radii's sum that no third atom bridges at over 80°. Formation energies have the Fermi level at the method's own valence edge, and exchange atoms with H₂ molecules. They leave out what the glass itself gained, where undoing the defect shows a gain. An atom's spin or share is that in its Voronoi cell.", "charges_tried": ["+1", "0", "−1"], "site": "2 of 6", "place_angstrom": [2.13, 1.32, 6.17], "the_host_cells_atoms_by_number_of_bonds_in_r2scan": {"N": {"3": 20}, "O": {"2": 50}, "Si": {"4": 40}}, "structure_before_relaxing_made_from_the_r2scan_host": {"lattice_angstrom": [[11.634, -0.256, 0.171], [-0.246, 10.845, -0.217], [0.17, -0.221, 11.274]], "positions_angstrom": {"N1": [8.32, 10.47, 7.7], "N2": [6.98, 2.44, 10.48], "N3": [9.08, 9.71, 2.35], "N4": [3.96, 1.21, 9.97], "N5": [8.33, 8.08, 0.65], "N6": [2.62, 1.89, 1.25], "N7": [1.81, 10.09, 5.14], "N8": [1.41, 1.36, 3.61], "N9": [5.89, -0.08, 9.21], "N10": [10.74, 10.32, 4.77], "N11": [5.42, 3.19, 5.36], "N12": [10.48, 3.26, 8.0], "N13": [1.07, 9.55, 2.85], "N14": [8.21, -0.28, 4.99], "N15": [11.22, 9.08, 0.45], "N16": [10.86, 7.43, 2.22], "N17": [5.6, 4.95, 9.58], "N18": [10.18, 1.37, 3.58], "N19": [5.34, 3.08, 8.09], "N20": [-0.11, 7.8, 4.72], "O21": [5.24, 10.31, 4.9], "O22": [11.15, 0.43, 7.83], "O23": [4.52, 2.61, 2.85], "O24": [7.87, 3.74, 8.15], "O25": [1.38, 0.36, 10.49], "O26": [5.9, 7.86, 4.61], "O27": [11.75, 2.07, 5.91], "O28": [9.12, 4.36, 5.88], "O29": [1.71, 5.86, 5.17], "O30": [5.25, 1.02, 0.85], "O31": [6.88, 5.55, 5.53], "O32": [10.81, 0.75, 0.96], "O33": [8.95, 2.41, 1.3], "O34": [11.31, 6.09, 7.1], "O35": [4.63, 5.37, 6.89], "O36": [10.32, 8.5, 7.99], "O37": [0.43, 4.8, 9.52], "O38": [9.09, 1.88, 6.39], "O39": [10.16, 10.27, 9.82], "O40": [7.41, 8.49, 9.22], "O41": [11.44, 5.17, 3.67], "O42": [3.54, 6.33, 0.11], "O43": [1.93, 2.99, 10.53], "O44": [6.6, 1.35, 3.65], "O45": [4.68, 5.6, 4.21], "O46": [3.8, 8.44, 5.98], "O47": [1.3, 2.67, 8.06], "O48": [5.39, 4.92, 1.01], "O49": [9.62, 3.59, 10.44], "O50": [6.78, 3.88, 3.09], "O51": [9.83, 5.87, 9.06], "O52": [6.67, 6.44, 2.63], "O53": [2.02, 3.88, 3.31], "O54": [6.73, 1.18, 6.71], "O55": [2.93, 9.96, 7.92], "O56": [6.09, 7.11, 11.06], "O57": [4.26, 7.54, 2.4], "O58": [2.06, 6.27, 2.49], "O59": [3.76, 0.11, 2.95], "O60": [8.78, 6.82, 6.79], "O61": [7.9, 4.72, 0.89], "O62": [6.95, 9.66, 11.48], "O63": [6.14, 9.01, 7.02], "O64": [4.24, 1.04, 7.07], "O65": [9.13, 6.36, 4.19], "O66": [6.45, 9.67, 2.68], "O67": [0.09, 3.08, 1.82], "O68": [2.95, 4.62, 8.71], "O69": [2.01, 8.18, 0.84], "O70": [1.51, 8.06, 6.86], "Si71": [2.51, 9.27, 6.49], "Si72": [5.29, 8.89, 5.67], "Si73": [1.54, 2.6, 2.43], "Si74": [11.56, 1.11, 4.63], "Si75": [6.72, -0.16, 4.16], "Si76": [0.34, 9.4, 4.43], "Si77": [10.49, 4.37, 9.31], "Si78": [3.0, 7.06, 1.46], "Si79": [7.26, 8.17, 10.78], "Si80": [9.61, -0.23, 3.99], "Si81": [10.37, 1.9, 1.97], "Si82": [0.77, 6.97, 5.93], "Si83": [4.51, 4.57, 8.3], "Si84": [0.61, 8.67, 1.5], "Si85": [8.27, 3.31, 0.14], "Si86": [5.83, 2.75, 3.75], "Si87": [5.39, 4.93, 5.53], "Si88": [6.72, 4.99, 1.93], "Si89": [8.46, 5.8, 5.57], "Si90": [2.5, 1.51, 10.84], "Si91": [2.34, -0.09, 3.72], "Si92": [1.65, 3.8, 9.18], "Si93": [5.25, 5.72, 11.05], "Si94": [8.2, 0.55, 6.51], "Si95": [1.43, 5.33, 3.64], "Si96": [11.58, -0.48, 11.16], "Si97": [4.25, 0.28, 8.54], "Si98": [6.59, 3.53, 9.15], "Si99": [11.54, 2.0, 7.51], "Si100": [5.68, 1.1, 10.53], "Si101": [7.59, 9.44, 1.58], "Si102": [9.94, 10.1, 8.23], "Si103": [10.06, 6.89, 7.78], "Si104": [6.86, 9.72, 8.29], "Si105": [9.06, 3.33, 7.1], "Si106": [5.33, 6.9, 3.45], "Si107": [5.42, 2.12, 6.72], "Si108": [4.08, 1.36, 1.93], "Si109": [10.67, 6.61, 3.7], "Si110": [9.84, 8.48, 1.32], "H111": [2.13, 1.32, 6.17]}}, "gap_in_hse06_ev": 5.33, "gap_in_r2scan_ev": 4.35, "levels": [{"charges": "+1/0", "above_valence_edge_in_hse06_ev": 3.31, "below_conduction_edge_in_hse06_ev": 2.02, "above_valence_edge_in_r2scan_ev": 2.52, "notes_on_hse06": ["Here a carrier lies mainly on the film's atoms beyond the defect's first neighbours at charge 0, in a trap that the film has anyway or that the defect made."]}, {"charges": "0/−1", "above_valence_edge_in_hse06_ev": 2.75, "below_conduction_edge_in_hse06_ev": 2.57, "above_valence_edge_in_r2scan_ev": 2.06, "notes_on_hse06": ["Here a carrier lies mainly on the film's atoms beyond the defect's first neighbours at charge 0, in a trap that the film has anyway or that the defect made."]}, {"charges": "+1/−1", "above_valence_edge_in_hse06_ev": 3.03, "below_conduction_edge_in_hse06_ev": 2.29, "above_valence_edge_in_r2scan_ev": 2.29}], "vertical_levels": [{"from_charge": "−1", "to_charge": "0", "above_valence_edge_in_hse06_ev": 0.73, "below_conduction_edge_in_hse06_ev": 4.6}], "states_in_hse06": [{"charge": "+1", "unpaired_electrons": 0, "carriers": "on or beside the defect", "lowest_of_the_charges_tried_at_fermi_levels": "below 3.03 eV", "formation_energy_in_hse06_ev": -2.06, "formation_energy_in_r2scan_ev": -1.36, "correction_included_in_hse06_ev": 0.37, "bonds_of_the_added_H": "N at 1.02 Å", "unpaired_electrons_tried_in_either_method": [0], "starts": {"HSE06": 1, "r²SCAN": 22}, "largest_force_ev_per_angstrom": 0.05, "relaxed_positions_of_atoms_that_moved_over_0.15_angstrom": {"N7": [1.76, 10.22, 5.26], "H111": [1.71, 0.22, 5.99]}}, {"charge": "0", "unpaired_electrons": 1, "carriers": "some trapped elsewhere in the film", "formation_energy_in_hse06_ev": 1.25, "formation_energy_in_r2scan_ev": 1.16, "bonds_of_the_added_H": "N at 1.01 Å", "atoms_with_most_spin": [{"atom": "Si91", "spin": 0.64, "from_the_added_atom_angstrom": 3.4, "bonds": "O at 1.64, N at 1.72, N at 1.76 Å"}], "other_minima": [{"uncorrected_energy_over_this_in_hse06_ev": 0.91, "unpaired_electrons": 1, "carriers": "on or beside the defect"}], "unpaired_electrons_tried_in_either_method": [1], "starts": {"HSE06": 3, "r²SCAN": 24}, "largest_force_ev_per_angstrom": 0.032, "relaxed_positions_of_atoms_that_moved_over_0.15_angstrom": {"N6": [2.69, 2.1, 1.16], "N7": [1.34, 9.97, 5.94], "N8": [1.38, 1.32, 3.41], "N13": [1.26, 9.46, 3.17], "N15": [11.32, 9.21, 0.66], "N16": [10.9, 7.54, 2.36], "N20": [-0.07, 7.77, 4.87], "O23": [4.45, 2.43, 2.98], "O30": [5.38, 1.22, 0.82], "O32": [10.71, 0.85, 0.8], "O39": [10.31, 10.12, 9.79], "O46": [3.7, 8.59, 5.94], "O55": [3.04, 9.79, 8.19], "O59": [3.67, -0.02, 2.41], "O70": [1.72, 7.63, 7.1], "Si71": [2.46, 9.05, 6.85], "Si76": [0.35, 9.4, 4.65], "Si82": [0.81, 6.83, 6.02], "Si84": [0.68, 8.75, 1.71], "Si91": [2.52, -0.02, 3.58], "Si108": [4.1, 1.41, 1.79], "H111": [1.16, -0.11, 6.66]}}, {"charge": "−1", "unpaired_electrons": 0, "lowest_of_the_charges_tried_at_fermi_levels": "above 3.03 eV", "formation_energy_in_hse06_ev": 4.0, "formation_energy_in_r2scan_ev": 3.22, "correction_included_in_hse06_ev": 0.34, "bonds_of_the_added_H": "Si at 1.45 Å", "unpaired_electrons_tried_in_either_method": [0], "starts": {"HSE06": 1, "r²SCAN": 16}, "largest_force_ev_per_angstrom": 0.02, "relaxed_positions_of_atoms_that_moved_over_0.15_angstrom": {"N6": [2.7, 2.18, 1.14], "N7": [1.35, 10.02, 5.94], "N8": [1.38, 1.31, 3.38], "N13": [1.26, 9.46, 3.18], "N15": [11.32, 9.22, 0.67], "N16": [10.89, 7.55, 2.37], "N20": [-0.09, 7.8, 4.87], "O23": [4.42, 2.36, 3.01], "O30": [5.39, 1.26, 0.82], "O32": [10.7, 0.86, 0.78], "O39": [10.34, 10.11, 9.78], "O43": [1.87, 2.98, 10.36], "O46": [3.71, 8.57, 6.02], "O47": [1.3, 2.75, 7.89], "O50": [6.64, 3.79, 3.03], "O55": [3.05, 9.79, 8.2], "O59": [3.59, -0.03, 2.27], "O70": [1.7, 7.66, 7.14], "Si71": [2.39, 9.12, 6.82], "Si76": [0.4, 9.44, 4.73], "Si84": [0.67, 8.76, 1.74], "Si91": [2.51, -0.02, 3.52], "Si108": [4.08, 1.41, 1.76], "H111": [3.33, 0.16, 4.69]}}], "notes_on_the_results": {"warnings": ["HSE06 often shares a hole between two O in silica, as at five of our six sites of Al there, where spin resonance finds it on one."]}}